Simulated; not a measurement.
{"formula": "K2UO4", "space_group": "Pbam", "property": "relaxed structure and formation energy", "method": {"name": "r²SCAN", "program": "dft", "known_error": "On compounds of Pa to Cm in our tests, with or without rVV10, it missed over 50 measured formation enthalpies by 0.07 to 0.08 eV per atom and 147 volumes by 2.2% on average. Its competing phases and elements may have used any of our builds. Put on one zero, their energies agreed within 0.13 meV per atom in nine of ten, but about one magnetic run in fifty ended in another state."}, "notes": ["A learned potential took the relaxation's first steps, and DFT finished it. No distortion of lower symmetry was looked for, except any that an order of spins or orbitals brings, so the crystal may be unstable against one.", "The values with spin–orbit coupling rest on a further run, with no atom moved. All the others leave it out. With Pa to Cm we haven't tested the coupling's effect on the formation energy against measurement, and it can differ much between functionals and between programs.", "The hull is built from a list of measured and predicted phases of these elements, in the same method. Most of those were relaxed by a learned potential and then loosely by DFT, which in a few left the potential's cell as it was.", "In our tests the cohesive energies of Th to Cm missed by up to 1 eV per atom.", "A label such as O1 counts that element's sites, in the structure's order.", "The formation energy is relative to bcc K, α-U and O₂ molecules.", "Uranium has no stable isotope, so this crystal is radioactive.", "Where empty 5f levels set the gap, that in r²SCAN can be far narrower than a hybrid functional's, and we haven't tested it against measurement.", "With spin–orbit coupling a gap in r²SCAN is usually too narrow, so it needn't be nearer the real one than the gap without."], "values": {"formation_energy_eV_per_atom": -2.84, "energy_above_hull_meV_per_atom": 13, "cohesive_energy_eV_per_atom": 5.49, "band_gap_eV": 2.27, "gap_is_direct": false, "least_direct_gap_eV": 2.29, "density_g_per_cm3": 5.2, "volume_Å3_per_atom": 17.35, "magnetic_order": "none", "formation_energy_with_spin_orbit_eV_per_atom": -2.87, "band_gap_with_spin_orbit_eV": 1.98, "least_direct_gap_with_spin_orbit_eV": 2.0, "dimensions_of_bonding": 3, "is_polar": false, "nearest_neighbours_Å": {"U–O": 1.91, "K–O": 2.71}, "neighbours": {"K": "7 O at 2.71 to 3.03 Å", "U": "6 O (2 at 1.91 and 4 at 2.21 Å, the nearest two 180° apart) [UO₆ octahedron, uneven bonds, angles 73 to 107°]", "O1": "2 U at 2.21 Å (107° apart) and 3 K (1 at 2.73, 1 at 2.93 and 1 at 3.03 Å)", "O2": "1 U at 1.91 Å and 4 K at 2.71 Å"}, "shortest_distances_of_other_pairs_Å": {"K–K": 3.54, "U–U": 3.54, "K–U": 3.86}, "lowest_mixture_of_other_formulas": [{"formula": "K2U2O7", "space_group": "P2_1", "share_of_atoms": 0.524, "formation_energy_eV_per_atom": -3.075, "structure_is_from": "the Materials Project"}, {"formula": "K4UO5", "space_group": "P-1", "share_of_atoms": 0.476, "formation_energy_eV_per_atom": -2.471, "structure_is_from": "the Materials Project"}], "energy_above_that_mixture_meV_per_atom": -53}, "measured": ["Measured on K2UO4 (I4/mmm): formation enthalpy -1921 kJ/mol, or -2.845 eV/atom (298.15 K, National Bureau of Standards evaluation of thermochemical measurements).", "Measured on K2UO4 (I4/mmm): formation enthalpy -1921 kJ/mol (298.15 K, National Bureau of Standards evaluation of thermochemical measurements).", "Measured on K2UO4 (I4/mmm): formation enthalpy -1921.3 kJ/mol, or -2.8447 eV/atom (298 K).", "Measured on K2UO4 (I4/mmm): volume 17.62 Å³/atom (diffraction)."], "structure": {"cell": {"a": 6.406, "b": 10.701, "c": 3.543}, "sites": [["K", "4g", 0.0566, 0.3212, 0], ["U", "2b", 0, 0, 0.5], ["O", "4g", 0.189, 0.0492, 0], ["O", "4h", 0.1242, 0.8377, 0.5]], "relaxed_in": "r²SCAN", "before_relaxation": {"source": "a guess, made by putting other elements into another crystal's structure, and relaxing or resizing it with learned potentials", "space_group": "Pbam", "cell": {"a": 6.397, "b": 10.819, "c": 3.518}, "sites": [["K", "4g", 0.0552, 0.3205, 0], ["U", "2b", 0, 0, 0.5], ["O", "4g", 0.1895, 0.0478, 0], ["O", "4h", 0.1232, 0.8379, 0.5]]}}, "notes_on_the_results": {"notes": ["Through its 6 O, U shares edges with 2 U. That count leaves out K.", "The crystal lies 13 meV per atom above another structure of this formula, a measured one (COD 1530199) in space group I4/mmm. That structure has a formation energy of −2.853 eV per atom and 17.8 Å³ per atom, and is listed with 7 atoms in its primitive cell. On its own mesh of k-points, that structure's gap is 2.2 eV in r²SCAN.", "The relaxed crystal is itself among the listed phases, one built by analogy with a form of Na₂UO₄.", "No moments survive from a start with parallel spins.", "The band gap is indirect, from Γ to the zone-boundary point k = (0.5, 0.5, 0). The least direct gap lies at Γ. Here k is in the reciprocal axes of the conventional cell."]}, "run_times": {"relaxation_and_ground_state": ["The learned potential PET-OMat, first guess at the structure, which DFT may not use (14 atoms): 6 s on 4 vCPUs (Intel Xeon).", "r²SCAN single point, 3 runs (14 atoms): from 13 s (24 k-points) to 48 s (48 k-points, spin-polarised) on 4 vCPUs (Intel Xeon), summing to 99 s.", "r²SCAN relaxation (14 atoms, 48 k-points, 7 steps): 74 s on 4 vCPUs (Intel Xeon).", "r²SCAN single point with band energies (14 atoms, 48 k-points, bands at 79 k-points): 8 s on 16 vCPUs (Intel Xeon).", "r²SCAN single point with band energies (14 atoms, 48 k-points, bands at 15 k-points): 18 s on 4 vCPUs (Intel Xeon).", "r²SCAN+SOC single point with band energies, 2 runs (14 atoms, 24 k-points): 12 s (bands at 14 k-points) and 18 s (with a search for the band edges over many further k-points) on 16 vCPUs (Intel Xeon).", "Together these used 23 vCPU-minutes."]}}